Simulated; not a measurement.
{"formula": "RbTl2PuCl6", "space_group": "P2_1/c", "property": "magnetic ground state among collinear orders", "method": {"name": "r²SCAN+U (U = 1 eV on Pu)", "program": "dft", "known_error": "Our tests don't give its error for the magnetic order of a compound of Np or Pu, and it can choose the wrong order, or give one to a crystal that really has none."}, "notes": ["The moments are spins alone, and a site's is that within a sphere whose radius is about 0.4 of its atom's shortest bond.", "The values with spin–orbit coupling rest on a further run, with no atom moved and the spins started along c. All the others leave it out. A small change in an actinide's spin doesn't show that the coupling matters little.", "The moments on plutonium are the spins alone, without the orbital moment, which opposes the spin and is usually as large or larger. The real moments on plutonium, and their order, may be quite different, or they may vanish. With five 5f electrons plutonium's real moment is about 1 μB at most, and with six it is zero, so a larger spin here doesn't mean a larger real moment.", "With spin–orbit coupling a gap in r²SCAN+U is usually too narrow, so it needn't be nearer the real one than the gap without."], "caution": "Some of these results are doubtful; see the notes after them.", "structure": {"cell": {"a": 7.477, "b": 8.416, "c": 12.675, "beta": 121.66}, "sites": [["Rb", "2a", 0, 0, 0], ["Tl", "4e", 0.2032, 0.0708, 0.7313], ["Pu", "2d", 0.5, 0, 0.5], ["Cl", "4e", 0.1531, 0.1591, 0.4619], ["Cl", "4e", 0.2491, 0.7337, 0.4083], ["Cl", "4e", 0.4151, 0.0808, 0.2698]], "relaxed_in": "r²SCAN+U (U = 1 eV on Pu)", "starting_structure": "a calculated one from the Alexandria database"}, "values": {"magnetic_order": "ferromagnetic", "kind_of_order_is_decided_in_this_method": false, "net_moment_μB_per_formula_unit": 5.0, "magnetisation_T": 0.17, "site_moments_μB": {"Pu": 4.72}, "with_spin_orbit": {"sizes_of_spin_moments_μB": {"Pu": 4.55}, "net_spin_moment_μB_per_formula_unit": 4.85}, "without_it_on_the_same_k_points": {"sizes_of_spin_moments_μB": {"Pu": 4.72}, "net_spin_moment_μB_per_formula_unit": 5.0}}, "ground_state": {"method": "r²SCAN+U", "program": "dft", "energy_above_hull_meV_per_atom": 27}, "notes_on_the_results": {"notes": ["The magnetic order is undecided, since the lowest states are too close to rank with confidence. One of them has opposed spins and no net moment, and the values are for another. The spins lie 7.5 Å or more apart and hardly couple, so they would be paramagnetic at all but the lowest temperatures.", "This is the lowest state found from six collinear starts. With the full k-points, and relaxed only where that promised a gain, the best other state, in which the share of Pu–Pu pairs that are opposed is all at 7.48 Å and none at 7.61 Å, lies within 0.1 meV per Pu of it.", "The electrons with a U may settle in several states, and this is the lowest that a search found in this cell."]}}